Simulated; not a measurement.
{"formula": "SrS", "space_group": "Pm-3m", "property": "relaxed structure and formation energy", "method": {"name": "r²SCAN", "program": "dft", "known_error": "On compounds other than oxides and halides in our tests, it missed measured formation enthalpies by 0.06 eV per atom and volumes by 1.6% on average. Its competing phases and elements may have used one too. Put on one zero, their energies agreed within 0.13 meV per atom in nine of ten, but about one magnetic run in fifty ended in another state."}, "notes": ["A learned potential took the relaxation's first steps, and DFT finished it. No distortion of lower symmetry was looked for, except any that an order of spins or orbitals brings, so the crystal may be unstable against one.", "The hull is built from a list of measured and predicted phases of these elements, in the same method. Most of those were relaxed by a learned potential and then loosely by DFT, which in a few left the potential's cell as it was.", "A real form can lie above another if it is made at high pressure or temperature. DFT can also misrank two forms, as r²SCAN puts rutile above anatase, and hcp Co above bcc.", "The gap in r²SCAN is typically 20 to 30% too narrow, by our tests."], "structure": {"cell": {"a": 3.652}, "sites": [["Sr", "1a", 0, 0, 0], ["S", "1b", 0.5, 0.5, 0.5]], "relaxed_in": "r²SCAN", "before_relaxation": {"source": "a calculated one from the Materials Project", "space_group": "Pm-3m", "cell": {"a": 3.668}, "sites": [["Sr", "1a", 0, 0, 0], ["S", "1b", 0.5, 0.5, 0.5]]}}, "values": {"formation_energy_eV_per_atom": -2.162, "energy_above_hull_meV_per_atom": 302, "cohesive_energy_eV_per_atom": 4.54, "band_gap_eV": 2.21, "gap_is_direct": false, "least_direct_gap_eV": 2.4, "density_g_per_cm3": 4.08, "volume_Å3_per_atom": 24.35, "magnetic_order": "none", "dimensions_of_bonding": 3, "is_polar": false, "nearest_neighbours_Å": {"Sr–S": 3.16}, "neighbours": {"Sr": "8 S at 3.16 Å [SrS₈ cube]", "S": "8 Sr at 3.16 Å"}, "shortest_distances_of_other_pairs_Å": {"Sr–Sr": 3.65}, "lowest_mixture_of_other_formulas": [{"formula": "Sr6S5", "space_group": "C2/m", "share_of_atoms": 0.688, "formation_energy_eV_per_atom": -2.2, "structure_is_from": "Alexandria"}, {"formula": "Sr2S3", "space_group": "Pnma", "share_of_atoms": 0.312, "formation_energy_eV_per_atom": -1.826, "structure_is_by_analogy": true}], "energy_above_that_mixture_meV_per_atom": -79}, "measured": ["Measured on SrS (Fm-3m): band gap 4.1 eV.", "Measured on SrS (Fm-3m): band gap 4.1 eV (298 K).", "Measured on SrS (Fm-3m): cohesive energy 226 kcal/mol (298 K).", "Measured on SrS (Fm-3m): cohesive energy 910 kJ/mol (heats of formation).", "Measured on SrS (NaCl type, Fm-3m): density 3.7 g/cm³.", "Measured on SrS (Fm-3m): formation enthalpy -472.4 kJ/mol, or -2.448 eV/atom (298 K).", "Measured on SrS (cubic, Fm-3m): formation enthalpy -452.7 kJ/mol (298 K).", "Measured on SrS (Fm-3m): formation enthalpy -469 kJ/mol (293 K).", "Measured on SrS (NaCl structure, Fm-3m): smallest direct gap 4.83 eV (2 K, at X).", "Measured on SrS (phase not stated): smallest direct gap 4.83 eV (2 K, at X).", "Measured on SrS (Fm-3m): volume 27.14 Å³/atom (diffraction).", "Measured on SrS (Fm-3m): volume 27.27 Å³/atom (diffraction).", "Measured on SrS (Fm-3m): volume 27.26 Å³/atom (diffraction)."], "notes_on_the_results": {"notes": ["Through its 8 S, Sr shares faces with 6 Sr, edges with 12 Sr, and corners with 8 Sr.", "The formation energy is relative to fcc Sr (ferromagnetic in r²SCAN, unlike the real metal; the moments lower that metal by about 8 meV per Sr atom) and orthorhombic S₈.", "The crystal lies 302 meV per atom above another structure of this formula, a measured one (COD 7101265) in space group Fm-3m. That structure has a formation energy of −2.464 eV per atom and 27.7 Å³ per atom, and is listed with 2 atoms in its primitive cell. On its own mesh of k-points, that structure's gap is 3.0 eV in r²SCAN.", "The relaxed crystal is itself among the listed phases, one from the Materials Project, and the Materials Project or the COD lists a sample in its space group.", "No moments survive from a start with parallel spins.", "The band gap is indirect, from M to Γ. The least direct gap lies at M."]}, "run_times": {"relaxation_and_ground_state": ["r²SCAN single point, 2 runs (2 atoms): 3 s (686 k-points) and 4 s (256 k-points, spin-polarised) on 4 vCPUs (AMD EPYC).", "r²SCAN relaxation (2 atoms, 256 k-points, 4 steps): 5 s on 4 vCPUs (AMD EPYC).", "r²SCAN single point with band energies, 3 runs (2 atoms, 256 k-points): from 3 s (bands at 73 k-points) to 5 s (bands at 21 k-points) on 4 vCPUs (AMD EPYC), summing to 12 s.", "Together these used 96 vCPU-seconds."]}}